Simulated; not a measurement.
{"formula": "VRuAs", "space_group": "F-43m", "property": "point defect", "of": {"defect": "Si on As's site"}, "method": {"name": "r²SCAN supercell at one k-point, searched from several starting structures in PBEsol, corrected for its size, and set against HSE06's band edges", "program": "VASP 6.6.1, with our DFT code for the band edges and the permittivity, and pydefect 0.10.1 for the correction", "known_error": "Twenty-four acceptors' levels were 0.26 eV from measured ones on average, and mostly too deep; formation energies were 0.5 eV off for Schottky and Frenkel pairs, nearly all in halides, and a like calculation of neutral oxygen vacancies was 0.8 eV off."}, "notes": ["Charges from +1 to −1 were calculated, in a supercell of 48 atoms whose images lie 10.0 Å apart. There, at one mean-value k-point, away from Γ, VASP relaxed eight defect structures with PBEsol, and then, with r²SCAN, the best at each charge that the defect held. A relaxation stops, often at its first step in the second functional, once it is predicted to gain under 4 meV more in the first or 8 meV in the second, and that gain is counted. One that runs out of steps may have up to 50 meV left. The size correction (after Kumagai and Oba) uses a static permittivity of 45.", "This method can miss carriers that trap themselves on low-spin Co in its oxides, so it may miss one on Ru here, and a shallow level may in truth be deep.", "Only the nearest neighbours are listed, so longer bonds may be left out."], "caution": "The crystal's structure or ground state is in some doubt; see the notes after the results.", "values": {"host_band_gap_eV": 1.16, "stable_charges": [0, -1], "transition_levels": [{"charges": "0/-1", "above_valence_band_eV": 0.01, "below_conduction_band_eV": 1.16, "kind": "shallow acceptor"}], "formation_energy_with_fermi_level_at_valence_band_top_eV": {"0": 1.8, "-1": 1.81}, "formation_energy_with_fermi_level_in_mid_gap_eV": 1.23, "growth_for_these_energies": {"favours_the_defect": "most", "chemical_potentials_from_elements_at_0_K_eV": {"Si": -1.74, "As": -0.64}, "in_equilibrium_with": ["solid VAs from the Materials Project", "solid Ru₂VSi from the Materials Project"]}}, "structure": {"cell": {"a": 5.75}, "sites": [["V", "4a", 0, 0, 0], ["Ru", "4c", 0.25, 0.25, 0.25], ["As", "4b", 0.5, 0.5, 0.5]], "relaxed_in": "r²SCAN", "starting_structure": "a calculated one from the Open Quantum Materials Database"}, "ground_state": {"method": "r²SCAN", "program": "our DFT code", "energy_above_hull_meV_per_atom": 0, "magnetic_order": "none"}, "notes_on_the_results": {"notes": ["Aligned by the mean electrostatic potential, HSE06's valence-band top lies 0.29 eV below r²SCAN's, and its conduction-band bottom 0.45 eV above r²SCAN's, whose gap is 0.43 eV with the supercell's settings. Unless it is said below, a deep level stays put while those edges move, so its depth changes by that edge's shift.", "The level (0/−1) is shallow: no deeper state of its hole was found by a search that began in PBEsol, and a hydrogen-like model with a calculated band mass of 0.8 free-electron masses binds it by under 0.01 eV.", "At a charge of −1, it has 4 Ru at 2.47 Å and 6 V at 2.85 Å, where As had 4 Ru at 2.49 Å and 6 V at 2.87 Å.", "The remaining notes are on the crystal's structure and ground state.", "Learned potentials relaxed some other structures of this formula and put them higher, and DFT didn't calculate them, so one may still be lower.", "In r²SCAN, a gap as narrow as this crystal's is often half the real one, or less."]}, "run_times": {"this_property": ["Our DFT code, r²SCAN single point (3 atoms, 6×6×6 k-mesh): 5 s on 4 vCPUs (AMD EPYC).", "Our DFT code, HSE06 single point with band energies (3 atoms, 7×7×7 k-mesh, bands at 7 k-points): 45 s on 16 vCPUs (AMD EPYC).", "Our DFT code, r²SCAN single point with band energies (3 atoms, 7×7×7 k-mesh, bands at 4 k-points): 5 s on 4 vCPUs (AMD EPYC).", "Our DFT code, r²SCAN DFPT Γ-point phonons, permittivity and Born charges with their ground state (3 atoms, 8×8×8 k-mesh, further k-points of its own for the field's response): 19 s on 4 vCPUs (AMD EPYC).", "pydefect, finite-size charge corrections, 7 runs: 2 to 3 s each on 4 vCPUs (AMD EPYC), summing to 16 s.", "Its runs, timed or not, include those on the perfect crystal, and any on an element, but not those behind its hull of competing phases."]}}